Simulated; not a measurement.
{"formula": "MnTaS4", "space_group": "P2/m", "property": "Bader charges", "method": {"name": "r²SCAN+rVV10, with Bader's analysis of the density", "program": "our DFT code", "known_error": "In our tests on over 100 crystals, our DFT code's and VASP's mean charges of an element differed by 0.01 e in the median, and by about 0.3 e at most, in perchlorates, where our DFT code's match a calculation with all the electrons."}, "notes": ["A Bader charge is not an oxidation state: in a salt it's usually smaller, and in an alloy it also counts how the atoms share the space.", "Our own script averages the atoms' charges, and gives any maximum of the density on a bond between two like atoms of a non-metal or metalloid to those atoms.", "Electrons between the atoms, as in an electride, count as an atom's unless the density has a maximum there.", "The values leave out spin–orbit coupling.", "The remaining notes are on the crystal's structure and ground state.", "Without a U, r²SCAN+rVV10 can turn an insulating sulfide or selenide with moments into a metal, as r²SCAN did GaV₄S₈ in our tests, though most such metals had no gap in HSE06 either.", "r²SCAN+rVV10 can give a metal moments that are too large, or that the real one lacks, and can choose the wrong order."], "structure": {"cell": {"a": 5.931, "b": 3.449, "c": 6.177, "beta": 108.23}, "sites": [["Mn", "1a", 0, 0, 0], ["Ta", "1e", 0.5, 0.5, 0], ["S", "2m", 0.2462, 0, 0.7577], ["S", "2n", 0.2453, 0.5, 0.237]], "relaxed_in": "r²SCAN+rVV10", "starting_structure": "a calculated one from the Alexandria database"}, "values": {"mean_charges_e": {"Mn": 1.33, "Ta": 2.17, "S": -0.87}, "mean_basin_volumes_Å3": {"Mn": 9.5, "Ta": 11.8, "S": 24.7}}, "ground_state": {"method": "r²SCAN+rVV10", "program": "our DFT code", "energy_above_hull_meV_per_atom": 31, "magnetic_order": "ferromagnetic"}, "run_times": {"this_property": ["Our DFT code, r²SCAN+rVV10 single point with Bader charges (6 atoms, 768 k-points, spin-polarised): 27 s on 16 vCPUs (AMD EPYC)."]}}